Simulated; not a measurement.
{"formula": "KLuW2O8", "space_group": "C2/c", "property": "a first look at the phonon spectrum and its stability", "method": {"name": "harmonic phonons in a learned potential, starting from the crystal as relaxed in r²SCAN", "program": "the learned potential PET-MAD", "settings": {"potential": "PET-MAD"}, "run_in": "PET-MAD", "by_quantity": ["standard entropy: PET-MAD, harmonic, on a structure that the potential relaxed and DFT didn't, at 298 K", "heat capacity: PET-MAD, harmonic, at constant volume, on a structure that the potential relaxed and DFT didn't, at 298 K", "highest phonon at Γ without LO–TO splitting: PET-MAD, harmonic, on a structure that the potential relaxed and DFT didn't"], "in_general": "The potential, and not DFT, relaxes the crystal. Force constants come from moving each atom in a supercell. A potential has no electric fields or spins, so the LO–TO splitting is missing. In PET-MAD, 14 of 217 non-magnetic crystals known at room temperature have imaginary modes, and nine in ten of the stable ones' entropies lie within 8% of measured ones (CRC Handbook; Robie and Hemingway, 1995). The potential gives the forces, and no DFT is run. Our own scripts relax the crystal, and find the force constants and frequencies at the calculated wavevectors. phonopy interpolates, and the scripts sum over its modes."}, "notes": ["Harmonic phonons in the learned potential PET-MAD, which learned r²SCAN, from moving each atom in a supercell at least 14 Å across. The potential itself relaxed the crystal, to 12.79 Å³ per atom, and every value here is for that structure, which DFT didn't relax. The potential has no electric fields, so a polar insulator's LO–TO splitting is missing, and the top of its spectrum may be too low.", "Dispersion: every mode's frequency in cm⁻¹ along three lines from Γ, in the reciprocal axes of the conventional cell, up to the wave that doubles the primitive cell. A point with * is interpolated."], "structure": {"cell": {"a": 10.631, "b": 10.242, "c": 7.49, "beta": 130.85}, "sites": [["K", "4e", 0, 0.201, 0.25], ["Lu", "4e", 0, 0.773, 0.25], ["W", "8f", 0.1978, 0.4994, 0.2353], ["O", "8f", 0.0219, 0.3903, 0.967], ["O", "8f", 0.1258, 0.0849, 0.6893], ["O", "8f", 0.1919, 0.4238, 0.4447], ["O", "8f", 0.2202, 0.1573, 0.1209]], "relaxed_in": "r²SCAN", "starting_structure": "a measured one from the Crystallography Open Database"}, "values": {"has_no_imaginary_phonon_by_a_learned_potential": true, "lowest_optical_phonon_at_Γ_(negative_if_imaginary)_by_a_learned_potential_in_cm⁻¹": 61, "highest_phonon_at_Γ_without_the_LO_shift_by_a_learned_potential_in_cm⁻¹": 894, "lowest_phonon_among_the_waves_that_double_the_cell_(negative_if_imaginary)_by_a_learned_potential_in_cm⁻¹": 13, "most_imaginary_phonon_(negative_or_0_if_there_is_none)_by_a_learned_potential_in_cm⁻¹": 0, "top_of_the_phonon_spectrum_by_a_learned_potential_in_cm⁻¹": 910, "mean_phonon_frequency_by_a_learned_potential_in_cm⁻¹": 351, "ratio_of_the_lowest_phonon_gap's_upper_edge_to_its_lower_(1_if_there_is_no_gap)_by_a_learned_potential": 1.13, "zero-point_energy_by_a_learned_potential_in_meV_per_atom": 65.3, "vibrational_entropy_at_298_K_by_a_learned_potential_in_J/(K·mol_of_atoms)": 22.2, "harmonic_heat_capacity_at_298_K_by_a_learned_potential_in_J/(K·mol_of_atoms)": 19.1}, "notes_on_the_results": {"notes": ["Stability: no mode is imaginary at the wavevectors that were calculated. Between them the interpolation dips to 14i cm⁻¹ in a few modes, which is probably its own error. A weak instability to a uniform strain can be missed.", "At Γ the optical modes are at 61, 84, 93, 94, 98, 100, 102, 104, 109, 117, 120, 125, 140, 142, 150, 154, 156, 160, 168, 170, 178, 182, 188, 209, 215, 223 (×2), 248, 253, 266, 269, 272, 282, 285, 290, 301, 307, 328, 331, 335, 349, 353, 355, 381, 388, 402, 409, 412, 415, 426, 444, 506, 506, 576, 596, 648, 655, 705, 723, 731, 740, 741, 743, 769, 798, 846, 874, 880 and 894 cm⁻¹. The whole spectrum's top is 910 cm⁻¹.", "On the zone's boundary, where a wave doubles the cell, the lowest mode at each point is 13 cm⁻¹ at q = (1, 0, 0) ≡ (0, 1, 0), 41 cm⁻¹ at q = (1/2, 1/2, 1/2), 48 cm⁻¹ at q = (1/2, 1/2, 0), 63 cm⁻¹ at q = (1, 0, 1/2) and 67 cm⁻¹ at q = (0, 0, 1/2). The softest has 45% of its kinetic energy on W, 39% on Lu and 16% on O, and moves the atoms mostly along a. O moves furthest. Here q is in the reciprocal axes of the conventional cell. After ≡ comes the shortest equivalent wavevector.", "Branches, with each element's share of their kinetic energy: 54 from 0 to 446 cm⁻¹ (57% O, 21% W, 11% K, 11% Lu); 2 from 502 to 517 cm⁻¹ (100% O); 4 from 574 to 687 cm⁻¹ (95% O); 12 from 699 to 910 cm⁻¹ (94% O). The widest gap between them spans 57 cm⁻¹. The lowest gap runs from 446 to 502 cm⁻¹, and the frequency of its upper edge is 1.13 times that of its lower edge.", "The mean frequency is 351 cm⁻¹. By element it is 130 for K, 121 for Lu, 192 for W and 447 for O. At 298 K the root-mean-square displacement along one axis, averaged over all directions, is 0.125 Å for K, 0.091 Å for Lu, 0.081 Å for W and 0.103 Å for O. No displacement here counts as a value, and each may be far off, since they rest on the longest waves, which the interpolation makes too soft.", "The zero-point energy is 65.3 meV per atom, and the vibrational free energy, with it, is 32 meV per atom at 298 K, −62 at 600 K and −243 at 1000 K. At 298 K the entropy is 22.2 and the heat capacity at constant volume 19.1 J/(K·mol of atoms), which is 77% of 3R. These leave out anharmonicity, thermal expansion and any part of the electrons or spins.", "Along (ζ, 0, 0), ζ = 0: 0 (×3), 61, 84, 93, 94, 98, 100, 102, 104, 109, 117, 120, 125, 140, 142, 150, 154, 156, 160, 168, 170, 178, 182, 188, 209, 215, 223 (×2), 248, 253, 266, 269, 272, 282, 285, 290, 301, 307, 328, 331, 335, 349, 353, 355, 381, 388, 402, 409, 412, 415, 426, 444, 506, 506, 576, 596, 648, 655, 705, 723, 731, 740, 741, 743, 769, 798, 846, 874, 880, 894; ζ = 1/2*: 16, 25, 60, 80, 84, 87, 93, 95, 99, 106, 109, 111, 123, 130, 134, 137, 142, 143, 150, 162, 163, 170, 170, 179, 183, 189, 197, 204, 223, 229, 245, 248, 256, 273, 286, 287, 290, 290, 305, 310, 314, 314, 342, 352, 363, 366, 392, 392, 403, 412, 412, 417, 424, 435, 502, 517, 602, 622, 644, 669, 708, 713, 721, 725, 751, 755, 775, 827, 866, 881, 892, 894; ζ = 1: 13, 53, 65, 74, 91, 92, 94, 97, 109, 115, 122, 124, 126, 130, 132, 137, 144, 146, 148, 161, 163, 167, 175, 180, 182, 186, 190, 198, 225, 231, 246, 248, 253, 279, 284, 295, 296, 298, 305, 307, 327, 331, 338, 357, 360, 361, 381, 382, 405, 406, 414, 415, 425, 427, 504, 512, 591, 602, 638, 682, 704, 708, 712, 732, 754, 771, 772, 837, 850, 891, 894, 896.", "Along (0, ζ, 0), ζ = 0: as above; ζ = 1/2*: 26, 49, 59, 75, 82, 91, 94, 101, 102, 108, 110, 116, 121, 125, 128, 136, 141, 149, 157, 158, 161, 170, 173, 178, 189, 193, 202, 204, 222, 234, 241, 248, 266, 272, 280, 284, 288, 298, 303, 317, 324, 331, 336, 353, 357, 362, 379, 385, 402, 411, 413, 420, 422, 442, 504, 512, 593, 598, 645, 670, 711, 715, 733, 742, 742, 764, 770, 819, 853, 883, 891, 897; ζ = 1: 13, 53, 65, 74, 91, 92, 94, 97, 109, 115, 122, 124, 126, 130, 132, 137, 144, 146, 148, 161, 163, 167, 175, 180, 182, 186, 190, 198, 225, 231, 246, 248, 253, 279, 284, 295, 296, 298, 305, 307, 327, 331, 338, 357, 360, 361, 381, 382, 405, 406, 414, 415, 425, 427, 504, 512, 591, 602, 638, 682, 704, 708, 712, 732, 754, 771, 772, 837, 850, 891, 894, 896.", "Along (0, 0, ζ), ζ = 0: as above; ζ = 1/4*: 32, 35, 65, 65, 82, 89, 90, 98, 98, 101, 105, 108, 111, 126, 131, 140, 141, 146, 149, 158, 163, 167, 171, 176, 179, 197, 205, 214, 222, 225, 243, 251, 263, 267, 268, 276, 279, 289, 307, 311, 326, 333, 339, 350, 364, 380, 383, 384, 403, 406, 412, 415, 430, 438, 506, 509, 603, 609, 656, 656, 704, 728, 734, 744, 748, 757, 765, 806, 855, 877, 878, 902; ζ = 1/2: 67 (×2), 74 (×2), 82 (×2), 98 (×2), 99 (×2), 111 (×2), 122 (×2), 134 (×2), 142 (×2), 148 (×2), 166 (×2), 171 (×2), 194 (×2), 212 (×2), 224 (×2), 235 (×2), 257 (×2), 269 (×2), 287 (×2), 315 (×2), 325 (×2), 346 (×2), 383 (×2), 389 (×2), 401 (×2), 414 (×2), 433 (×2), 509 (×2), 617 (×2), 670 (×2), 712 (×2), 741 (×2), 758 (×2), 802 (×2), 871 (×2), 892 (×2)."], "on_the_method": {"caveats": ["Stability: no mode is imaginary at the wavevectors that were calculated. Between them the interpolation dips to 14i cm⁻¹ in a few modes, which is probably its own error."]}}, "run_times": {"this_calculation": ["The learned potential PET-MAD, relaxation, and finite-displacement phonons in a supercell (192 atoms, 144 displacements): 2.4 min on 4 vCPUs (AMD EPYC).", "phonopy, phonon spectrum and thermal properties from given force constants (24 atoms): 3 s on 4 vCPUs (AMD EPYC).", "phonopy, phonon dispersion from given force constants (24 atoms): 2 s on 4 vCPUs (AMD EPYC).", "Together these used 10 vCPU-minutes."]}}